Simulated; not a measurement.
{"formula": "BaSe3", "space_group": "P-42_1m", "property": "point defect", "of": {"defect": "Ba vacancy"}, "method": {"name": "r²SCAN+rVV10 supercell at one k-point, searched from several starting structures in PBEsol, corrected for its size, and set against HSE06's band edges", "program": "VASP 6.6.1, with our DFT code for the band edges and the permittivity, and pydefect 0.10.1 for the correction", "known_error": "This sort of defect wasn't checked systematically, but donors' levels deeper than 0.1 eV were 0.4 eV from measured ones on average, and anion vacancies' 0.6 eV; formation energies were 0.5 eV off for Schottky and Frenkel pairs, nearly all in halides, and a like calculation of neutral oxygen vacancies was 0.8 eV off."}, "notes": ["Charges from +4 to −2 were calculated, in a supercell of 48 atoms whose images lie 10.3 Å apart. There, at one mean-value k-point, away from Γ, VASP relaxed 20 defect structures with PBEsol, and then, with r²SCAN+rVV10, the best at each charge that the defect held. A relaxation stops, often at its first step in the second functional, once it is predicted to gain under 4 meV more in the first or 8 meV in the second, and that gain is counted. One that runs out of steps may have up to 50 meV left. The size correction (after Kumagai and Oba) uses a static permittivity of 12.3 to 13.9 by axis.", "Two or more of the vacancy's holes can bond the anions around it in many ways, and the search began from few of those. In our tests on cations' vacancies a wider one lowered some states by over 1 eV, and changed the stable charges of 25 of 38, mostly by adding a positive one low in the gap. So at the charges that hold that many holes the energy may be too high, and a stable charge or a level may be missing or wrong.", "The remaining notes are on the crystal's structure and ground state.", "The gap in r²SCAN+rVV10 is typically 20 to 30% too narrow, by our tests."], "caution": "Some of these results are doubtful; see the notes after them.", "values": {"host_band_gap_eV": 1.91, "stable_charges": [0, -2], "further_charges_may_be_stable": true, "transition_levels": [{"charges": "0/-2", "above_valence_band_eV": 0.51, "below_conduction_band_eV": 1.41}], "formation_energy_with_fermi_level_at_valence_band_top_eV": {"+4": 2.55, "+2": 2.08, "0": 1.9, "-2": 2.91}, "formation_energy_with_fermi_level_in_mid_gap_eV": 1.0, "growth_for_these_energies": {"favours_the_defect": "most", "chemical_potentials_from_elements_at_0_K_eV": {"Ba": -5.07}, "in_equilibrium_with": ["elemental Se"]}, "opposite_growth": {"chemical_potentials_from_elements_at_0_K_eV": {"Ba": -4.65}, "in_equilibrium_with": ["solid BaSe from the Materials Project"], "adds_to_formation_energy_eV": 0.41}}, "structure": {"cell": {"a": 7.297, "c": 4.233}, "sites": [["Ba", "2a", 0, 0, 0], ["Se", "2c", 0, 0.5, 0.1713], ["Se", "4e", 0.1917, 0.6917, 0.4848]], "relaxed_in": "r²SCAN+rVV10", "starting_structure": "a measured one from the Crystallography Open Database"}, "ground_state": {"method": "r²SCAN+rVV10", "program": "our DFT code", "energy_above_hull_meV_per_atom": 0, "magnetic_order": "none"}, "notes_on_the_results": {"notes": ["Aligned by the mean electrostatic potential, HSE06's valence-band top lies 0.35 eV below r²SCAN+rVV10's, and its conduction-band bottom 0.29 eV above r²SCAN+rVV10's, whose gap is 1.28 eV with the supercell's settings. Unless it is said below, a deep level stays put while those edges move, so its depth changes by that edge's shift.", "The level (0/−2) is where those two charges cross, but the charge −1 may be stable between them, since its hole might trap itself in so polar a crystal, and no distortion that would trap it was calculated. The charge of 0 may not be stable at all, since the state at a charge of −1 may lie lower. No positive state was found to be stable in the gap (though the crossing (+2/0) lies only 0.09 eV inside the valence band).", "At a charge of 0, one Se atom nearby moves 1.7 Å towards the site, and then has 2 Se at 2.36 to 2.48 Å. At a charge of −2, its 12 nearest Se (at first 3.35 to 3.72 Å away) move by under 0.05 Å on average.", "These further numbers aren't settled. A state at a charge of +1 isn't counted, since a carrier is too loosely held for this method to be trusted on its energy. A state at a charge of −1 isn't counted, since a carrier might trap itself more deeply. If they are counted, then by r²SCAN+rVV10's own states, at +4, +3, +2, +1, 0, −1 and −2, (+1/0) lies 0.02 eV above the valence-band top, and the metastable (−1/−2) lies 0.37 eV above the valence-band top. A carrier in a wide orbital is counted from its band edge there, and moves with it from r²SCAN to HSE06. The energy of so spread a hole depends on the cell. At its one k-point, the perfect crystal's highest filled level lies 0.07 eV below the valence-band top.", "These numbers aren't settled, and are only for information. With the Fermi level at the valence-band top, the formation energy came out at 2.53 eV at a charge of +3.", "With the Fermi level less than 0.46 eV below the conduction-band bottom its energy is below zero, so it would form until it had pushed the Fermi level back.", "At a charge of +4 and +2, where it isn't stable, the last carriers may be the band's own, which only so small a cell holds near the defect. Only the nearest neighbours are listed, so longer bonds may be left out.", "The remaining notes are on the crystal's structure and ground state.", "Learned potentials relaxed some other structures of this formula and put them higher, and DFT didn't calculate them, so one may still be lower."]}, "run_times": {"this_property": ["Our DFT code, r²SCAN single point, 2 runs (8 atoms): 6 s (48 k-points) and 14 s (160 k-points) on 4 vCPUs (Intel Xeon 6975P-C).", "Our DFT code, r²SCAN single point with band energies, 5 runs (8 atoms): from 6 s (48 k-points, bands at 6 k-points) to 34 s (48 k-points, bands at 47 k-points) on 4 vCPUs, summing to 68 s.", "Our DFT code, HSE06 single point with band energies (8 atoms, 64 k-points, bands at 1 k-point): 53 s on 16 vCPUs (AMD EPYC).", "Our DFT code, r²SCAN DFPT Γ-point phonons, permittivity and Born charges with their ground state (8 atoms, 90 k-points, further k-points of its own for the field's response): 52 s on 16 vCPUs (AMD EPYC).", "pydefect, finite-size charge corrections, 22 runs: 2 to 3 s each on 4 vCPUs (AMD EPYC), summing to 62 s.", "Its runs, timed or not, include those on the perfect crystal, and any on an element, but not those behind its hull of competing phases."]}}